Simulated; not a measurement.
{"material": "amorphous SiO₂/largely crystalline HfO₂ with an oxide layer of 50% Mg and 50% Nb, at 10.9×10¹⁴ cations/cm²", "family": "thinner and thicker dipole layers between amorphous silica and largely crystalline hafnia", "design": {"dopant": "Mg", "codopant": "Nb", "share": 50, "cations": 12}, "added_cations_1e14_per_cm2": {"Mg": 5.44, "Nb": 5.44}, "method": "Learned potentials made this structure. NEP89 quenched the two films, and PET-MAD relaxed them, and then, with every mass set to 25 u, melted the middle of the stack at 5000 K, held it at 3200 K for 4.5 ps, cooled it to 1400 K in 9 ps and then to 100 K, and relaxed it. r²SCAN at 500 eV (PAW, Γ point, dipole correction) then relaxed it for up to 12 steps, towards 0.12 eV/Å. Atoms tagged 0 stayed where the potentials put them, and those tagged 2 moved as one body. The undoped stacks' and crystalline oxides' values were calculated beforehand in the DFT code, with the same PAW files. A threshold shift is the vacuum step of a blank, which is the same stack with a layer of HfO₂, less this stack's. The blank's layer has as many cations as this one. What HSE06 adds to the blank is taken from a blank with eight. No cell was tested for whether bonds still join the silica to the hafnia.", "check_against_measurements": "At this dose the method failed its check. With La, Al and Y, mean shifts from the blank were 0.37 V off, where predicting no shift gives 0.29, though the three came out in the measured order. From the stack with no layer, which wasn't the check's zero, they were 0.20 V off. The measured values were interpolated or scaled from other doses, and the other elements and quantities are unchecked at this one. Measured with Mg alone, in other stacks: −0.2 V (Ritzenthaler et al., ICICDT 2015) and −0.5 V (Sato et al., VLSI Symposium 2008), both at unknown doses. No measured shift was compared for Nb.", "limits": "There is no silicon channel, gate metal or fixed charge, and the layer was put at the interface by hand. The potentials have no explicit long-range electrostatics. PET-MAD's energies favour large dipoles more than r²SCAN's do, so it probably exaggerates differences between layers. The slab's free faces can set its gap. The melt's height is fixed by an assumed volume for each oxide, which the added thickness mostly repeats.", "note": "This is one small glass. Its step scatters from glass to glass by 0.6 to 1.2 V, depending on the layer, so only the mean of many is a prediction. A state's shares are as the DFT code divides it among the atoms, and another division would give other shares.", "zero_of_the_shifts": "The blank only adds HfO₂ to HfO₂, which should shift nothing, yet its vacuum step lies 0.41 ± 0.05 V from that of the stack with no layer, for an unknown cause. So the zero of these shifts is unsure by about that much, and those from the blank were mostly more negative than the measured ones. This layer's mean shift is negative from the blank and positive from the stack with no layer, so the calculation doesn't show which way it moves a threshold.", "threshold_shift_of_all_cells_V": {"mean": -0.16, "standard_error": 0.075, "cells": 128, "mean_from_the_stack_with_no_layer": 0.25}, "r2SCAN": {"vacuum_step_hafnia_less_silica_eV": -0.578, "slab_gap_eV": 3.133, "highest_filled_state_shares": {"O": 0.94, "Si": 0.0, "Hf": 0.03, "Mg": 0.02, "Nb": 0.01}, "lowest_empty_state_shares": {"O": 0.31, "Si": 0.03, "Hf": 0.01, "Mg": 0.0, "Nb": 0.65}, "threshold_shift_V": -0.892, "largest_force_left_eV_per_angstrom": 0.1, "dopants": {"Mg": {"effective_coordination_number": 4.01, "oxygen_bond_angstrom": 2.021, "share_of_its_oxygens_on_Si": 0.3, "share_of_its_oxygens_on_Hf": 0.45}, "Nb": {"effective_coordination_number": 4.65, "oxygen_bond_angstrom": 1.922, "share_of_its_oxygens_on_Si": 0.38, "share_of_its_oxygens_on_Hf": 0.52}}, "Si_O_Si_bridges": 39, "oxygens_on_one_Si": 18, "O_O_bonds": 0}, "structure_from_the_learned_potentials": {"cell_angstrom": [10.5, 10.5, 30.0], "elements": "O O O O O Si Si O Si Si Si O Si Si O O O Si O Si Si O O Si Si Si O O O O O Si O O O O O O O O Si O O O Si O O O O O O O O Si O O O Si Si O Si Si Si O Si O Si O O O O O Hf O O O Hf O Hf O O O O O O O Hf O O O Hf Hf O O O O Hf O O O O O O Hf Hf O Hf O Hf O O Hf O O Hf Hf O O Hf O Hf O Hf O Hf O Hf O O Hf O Hf O O Hf O O O O O O O Hf Hf O Mg Mg Mg O O O Mg O Nb O O O O O O O Nb O O O Nb Nb O O O Mg O Nb Nb O Mg O", "tags": "101011000000111100101101001100010011001110100001010111001011010010110110211222221212112212212221212111111112222111222112211211122212121221211211111111111111111111111111111111111", "positions_angstrom": [[9.047, 7.866, 10.268], [6.463, 9.793, 5.263], [7.337, 4.661, 12.444], [7.145, 3.904, 5.644], [3.975, 7.301, 14.725], [9.116, 1.096, 8.973], [5.062, 9.721, 6.101], [4.737, 3.018, 6.187], [2.286, 0.317, 6.181], [1.471, 7.931, 7.45], [6.609, 5.971, 8.536], [3.157, 4.156, 7.917], [2.216, 6.689, 11.268], [10.292, 6.903, 10.01], [0.954, 7.632, 9.045], [1.836, 5.833, 15.251], [5.326, 6.929, 8.162], [5.747, 4.28, 6.379], [2.926, 8.135, 11.123], [3.699, 2.698, 7.377], [10.427, 1.946, 13.757], [6.658, 1.978, 11.334], [3.79, 0.089, 5.545], [3.142, 5.962, 14.285], [8.681, 3.822, 6.212], [6.807, 9.943, 8.53], [9.296, 10.421, 10.12], [4.759, 9.446, 12.468], [4.597, 8.189, 5.991], [6.177, 4.528, 7.93], [0.676, 4.201, 8.556], [2.2, 1.797, 11.673], [8.748, 3.639, 7.832], [8.982, 10.395, 5.324], [0.618, 6.798, 11.404], [6.959, 5.872, 10.072], [1.889, 9.407, 6.892], [8.011, 6.479, 7.816], [9.535, 2.482, 9.787], [7.491, 0.98, 8.682], [2.162, 4.171, 9.251], [4.516, 2.015, 8.596], [2.426, 3.328, 16.459], [9.978, 0.842, 7.54], [9.97, 1.032, 5.924], [5.452, 10.163, 7.64], [8.366, 7.775, 5.501], [2.199, 2.955, 10.421], [2.732, 6.909, 7.197], [0.754, 1.549, 12.396], [0.962, 0.732, 5.317], [2.405, 9.486, 13.433], [2.762, 0.336, 11.169], [3.166, 9.495, 12.015], [9.45, 2.54, 5.565], [2.49, 1.681, 7.054], [5.138, 4.36, 11.065], [7.912, 9.303, 5.842], [8.345, 9.23, 10.699], [6.86, 9.245, 9.962], [9.066, 6.73, 6.556], [6.297, 5.414, 11.464], [4.341, 6.862, 6.852], [4.889, 5.607, 5.947], [5.926, 0.3, 16.534], [9.337, 5.275, 5.874], [9.702, 3.963, 9.089], [7.9, 9.161, 12.271], [0.046, 7.358, 6.886], [2.545, 5.513, 10.15], [9.575, 5.41, 9.837], [7.828, 9.237, 7.476], [9.674, 9.404, 23.197], [9.261, 1.049, 18.834], [5.852, 6.832, 12.147], [0.287, 0.654, 22.918], [7.005, 7.654, 24.288], [5.854, 2.404, 24.727], [4.414, 2.402, 23.208], [3.046, 9.396, 24.67], [5.174, 1.708, 17.087], [0.602, 5.905, 24.733], [3.194, 2.437, 12.76], [5.854, 5.908, 24.727], [5.433, 9.548, 17.449], [9.43, 2.408, 21.035], [7.006, 4.155, 24.293], [3.045, 5.899, 24.681], [9.378, 9.417, 20.876], [0.287, 4.152, 22.921], [9.671, 2.404, 23.2], [2.78, 7.659, 20.596], [3.009, 0.653, 22.722], [5.534, 4.152, 22.911], [3.046, 2.395, 24.686], [1.577, 2.314, 20.847], [9.673, 5.904, 23.196], [10.324, 2.638, 17.098], [0.602, 2.402, 24.737], [4.068, 0.568, 19.161], [4.2, 2.435, 21.101], [6.269, 4.114, 19.167], [9.376, 5.914, 21.134], [5.464, 2.284, 19.433], [0.201, 5.854, 19.562], [1.635, 9.434, 20.439], [2.284, 6.837, 17.096], [5.536, 7.65, 22.902], [4.417, 5.9, 23.207], [3.012, 7.64, 22.722], [8.293, 2.408, 24.665], [8.053, 7.697, 20.576], [6.618, 0.584, 19.14], [4.135, 5.733, 20.742], [1.754, 7.65, 24.307], [1.752, 4.149, 24.313], [8.262, 4.154, 22.708], [9.162, 4.738, 15.777], [5.558, 6.107, 18.922], [8.262, 0.658, 22.708], [7.003, 0.655, 24.291], [6.882, 6.002, 20.659], [2.676, 0.618, 20.613], [8.293, 9.405, 24.658], [2.823, 4.1, 20.595], [4.083, 6.075, 17.34], [8.103, 0.652, 20.577], [3.01, 4.142, 22.729], [0.603, 9.402, 24.734], [4.419, 9.401, 23.199], [4.151, 9.435, 21.103], [1.754, 0.65, 24.309], [3.722, 3.252, 18.794], [0.29, 7.655, 22.913], [7.844, 4.216, 20.606], [5.854, 9.404, 24.721], [8.294, 5.908, 24.66], [10.118, 9.668, 17.285], [8.264, 7.652, 22.706], [1.648, 1.267, 18.531], [1.333, 4.19, 19.184], [5.532, 0.654, 22.906], [0.107, 2.568, 19.361], [3.43, 9.56, 15.132], [0.441, 5.738, 17.328], [5.528, 6.696, 15.96], [3.645, 4.225, 12.253], [5.689, 2.718, 9.829], [9.298, 7.315, 18.965], [3.049, 0.947, 15.718], [8.878, 2.18, 13.315], [0.096, 9.013, 19.162], [6.632, 7.916, 19.096], [6.284, 8.436, 13.044], [1.508, 7.388, 18.926], [4.195, 7.866, 19.189], [10.261, 0.899, 15.013], [6.932, 2.375, 20.881], [7.573, 0.561, 16.45], [9.212, 4.317, 19.076], [4.045, 4.633, 14.226], [0.333, 4.194, 16.045], [5.375, 10.27, 15.07], [2.408, 8.682, 16.525], [1.639, 5.926, 21.0], [5.457, 9.424, 19.486], [3.064, 1.943, 17.444], [2.737, 5.992, 12.651], [6.825, 9.457, 20.942], [6.748, 6.059, 17.295], [8.641, 5.839, 17.413], [5.868, 2.529, 14.091], [7.152, 2.78, 12.873], [9.444, 0.726, 16.798], [0.595, 3.32, 14.324], [3.906, 2.644, 14.636], [6.657, 7.793, 14.642]]}, "structure_after_r2SCAN": {"cell_angstrom": [10.5, 10.5, 30.0], "elements": "O O O O O Si Si O Si Si Si O Si Si O O O Si O Si Si O O Si Si Si O O O O O Si O O O O O O O O Si O O O Si O O O O O O O O Si O O O Si Si O Si Si Si O Si O Si O O O O O Hf O O O Hf O Hf O O O O O O O Hf O O O Hf Hf O O O O Hf O O O O O O Hf Hf O Hf O Hf O O Hf O O Hf Hf O O Hf O Hf O Hf O Hf O Hf O O Hf O Hf O O Hf O O O O O O O Hf Hf O Mg Mg Mg O O O Mg O Nb O O O O O O O Nb O O O Nb Nb O O O Mg O Nb Nb O Mg O", "tags": "101011000000111100101101001100010011001110100001010111001011010010110110211222221212112212212221212111111112222111222112211211122212121221211211111111111111111111111111111111111", "positions_angstrom": [[9.089, 7.872, 10.36], [6.463, 9.793, 5.263], [7.357, 4.708, 12.434], [7.145, 3.904, 5.644], [4.488, 7.227, 14.417], [9.112, 1.101, 8.969], [5.062, 9.721, 6.101], [4.737, 3.018, 6.187], [2.286, 0.317, 6.181], [1.471, 7.931, 7.45], [6.609, 5.971, 8.536], [3.157, 4.156, 7.917], [2.319, 6.694, 11.155], [10.323, 6.914, 10.05], [0.948, 7.643, 9.038], [2.339, 5.749, 15.028], [5.326, 6.929, 8.162], [5.747, 4.28, 6.379], [3.054, 8.097, 10.87], [3.699, 2.698, 7.377], [10.687, 1.921, 13.496], [6.856, 2.114, 11.157], [3.79, 0.089, 5.545], [3.588, 5.912, 14.012], [8.681, 3.822, 6.212], [6.807, 9.943, 8.53], [9.302, 10.42, 10.09], [4.749, 9.39, 12.51], [4.597, 8.189, 5.991], [6.177, 4.528, 7.93], [0.676, 4.201, 8.556], [2.395, 1.698, 11.469], [8.748, 3.639, 7.832], [8.982, 10.395, 5.324], [0.73, 6.789, 11.392], [7.043, 5.894, 10.044], [1.889, 9.407, 6.892], [8.011, 6.479, 7.816], [9.546, 2.487, 9.774], [7.495, 0.982, 8.646], [2.163, 4.163, 9.205], [4.516, 2.015, 8.596], [2.964, 3.116, 16.076], [9.978, 0.842, 7.54], [9.97, 1.032, 5.924], [5.452, 10.163, 7.64], [8.366, 7.775, 5.501], [2.297, 2.941, 10.318], [2.732, 6.909, 7.197], [0.937, 1.447, 12.13], [0.962, 0.732, 5.317], [2.375, 9.33, 13.183], [2.936, 0.249, 10.942], [3.259, 9.411, 11.826], [9.45, 2.54, 5.565], [2.49, 1.681, 7.054], [5.213, 4.451, 10.92], [7.912, 9.303, 5.842], [8.355, 9.245, 10.712], [6.884, 9.23, 9.947], [9.066, 6.73, 6.556], [6.34, 5.498, 11.449], [4.341, 6.862, 6.852], [4.889, 5.607, 5.947], [6.404, 0.023, 16.186], [9.337, 5.275, 5.874], [9.704, 3.972, 9.095], [7.923, 9.279, 12.277], [0.046, 7.358, 6.886], [2.567, 5.49, 10.067], [9.611, 5.417, 9.855], [7.828, 9.237, 7.476], [10.227, 9.204, 22.851], [9.757, 0.875, 18.492], [5.981, 6.946, 12.089], [0.84, 0.454, 22.572], [7.558, 7.453, 23.942], [6.407, 2.204, 24.382], [4.968, 2.202, 22.862], [3.599, 9.195, 24.324], [5.661, 1.421, 16.724], [1.155, 5.704, 24.388], [3.426, 2.326, 12.52], [6.408, 5.707, 24.382], [5.965, 9.286, 17.124], [9.96, 2.206, 20.694], [7.559, 3.954, 23.948], [3.598, 5.698, 24.336], [9.908, 9.218, 20.514], [0.84, 3.952, 22.575], [10.224, 2.204, 22.854], [3.295, 7.482, 20.271], [3.562, 0.452, 22.377], [6.088, 3.952, 22.566], [3.599, 2.194, 24.34], [2.108, 2.127, 20.497], [10.226, 5.704, 22.85], [10.814, 2.462, 16.775], [1.155, 2.201, 24.391], [4.58, 0.36, 18.811], [4.731, 2.224, 20.748], [6.796, 3.889, 18.845], [9.909, 5.728, 20.794], [5.996, 2.068, 19.1], [0.72, 5.657, 19.239], [2.165, 9.26, 20.127], [2.801, 6.712, 16.841], [6.089, 7.45, 22.556], [4.97, 5.7, 22.861], [3.565, 7.44, 22.376], [8.846, 2.208, 24.32], [8.572, 7.492, 20.246], [7.139, 0.365, 18.805], [4.676, 5.517, 20.394], [2.307, 7.449, 23.961], [2.306, 3.949, 23.967], [8.815, 3.954, 22.363], [9.66, 4.615, 15.509], [6.072, 5.882, 18.633], [8.815, 0.458, 22.362], [7.556, 0.454, 23.945], [7.418, 5.784, 20.33], [3.211, 0.434, 20.286], [8.846, 9.204, 24.312], [3.347, 3.898, 20.253], [4.581, 5.884, 17.019], [8.628, 0.446, 20.244], [3.563, 3.942, 22.383], [1.156, 9.202, 24.389], [4.972, 9.2, 22.854], [4.693, 9.239, 20.754], [2.308, 0.45, 23.963], [4.244, 3.035, 18.434], [0.843, 7.454, 22.567], [8.376, 3.994, 20.274], [6.408, 9.204, 24.375], [8.847, 5.708, 24.314], [10.61, 9.5, 16.925], [8.817, 7.452, 22.36], [2.164, 1.068, 18.172], [1.864, 4.001, 18.833], [6.086, 0.454, 22.56], [0.628, 2.383, 19.019], [3.712, 9.415, 14.674], [0.958, 5.596, 17.041], [6.02, 6.5, 15.72], [3.666, 4.157, 11.973], [5.767, 2.824, 9.719], [9.797, 7.121, 18.619], [3.547, 0.756, 15.347], [9.153, 2.283, 13.121], [0.612, 8.838, 18.825], [7.126, 7.694, 18.792], [6.445, 8.458, 13.203], [1.985, 7.244, 18.638], [4.671, 7.666, 18.839], [10.588, 0.807, 14.683], [7.453, 2.153, 20.55], [8.031, 0.315, 16.086], [9.752, 4.103, 18.766], [4.423, 4.561, 13.837], [0.816, 4.05, 15.782], [5.864, 9.906, 14.702], [2.865, 8.526, 16.167], [2.18, 5.724, 20.656], [5.979, 9.217, 19.152], [3.59, 1.73, 17.106], [2.96, 6.014, 12.479], [7.348, 9.257, 20.611], [7.252, 5.835, 17.019], [9.157, 5.787, 17.078], [6.149, 2.344, 13.946], [7.374, 2.804, 12.735], [9.89, 0.544, 16.48], [1.004, 3.234, 14.024], [4.192, 2.591, 14.346], [7.198, 7.55, 14.51]]}, "run_times": ["melt and quench of 2 cells with the learned potential PET-MAD, 64 runs (177 atoms): 2,523 to 6,088 s each on 4 vCPUs (AMD EPYC, Intel Xeon).", "r²SCAN relaxation, 128 runs (177 atoms): 108 to 919 s each on 16 vCPUs (AMD EPYC, Intel Xeon).", "HSE06 single point, 4 runs (177 atoms): 481 to 632 s each on 16 vCPUs (AMD EPYC)."]}